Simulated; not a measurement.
{"formula": "Ba6BiSb2P", "space_group": "P2_1/c", "property": "electric field gradients and quadrupole couplings", "method": {"name": "r²SCAN+rVV10", "program": "dft", "known_error": "In our tests on 74 crystals, 83 quadrupole couplings of various elements lay typically 10% from the measured ones, and within 25% four times in five, though small ones can be far off."}, "notes": ["The gradients are for atoms at rest. Vzz is the tensor's principal value of largest size. A coupling is the size of eQVzz/h, for the isotope's tabulated quadrupole moment Q (Stone, IAEA, INDC(NDS)-0833, 2021, and for Bi arXiv:2503.19488). A site's number counts its element's sites in the structure's order. The gradients are calculated with harder PAW data than usual, which can change the gradients at elements other than Bi by about a tenth.", "Spin–orbit coupling is left out, which can move the gradients at and beside Bi and Sb. In our tests it moved some heavy elements' by next to nothing, and Bi's in Bi₂Se₃ by over half.", "The remaining notes are on the crystal's structure and ground state.", "Without spin–orbit coupling, the gap in r²SCAN+rVV10 of a compound of Pb, Bi or Po can be far wider than the real one, as it is in PbTe and Bi₂Te₃.", "With spin–orbit coupling a gap in r²SCAN+rVV10 is usually too narrow, so it needn't be nearer the real one than the gap without."], "structure": {"cell": {"a": 8.421, "b": 9.082, "c": 14.518, "beta": 125.22}, "sites": [["Ba", "4e", 0.1284, 0.1771, 0.4326], ["Ba", "4e", 0.2543, 0.6977, 0.4262], ["Ba", "4e", 0.4099, 0.0759, 0.2615], ["Bi", "2a", 0, 0, 0], ["Sb", "4e", 0.22, 0.0816, 0.7485], ["P", "2d", 0.5, 0, 0.5]], "relaxed_in": "r²SCAN+rVV10", "starting_structure": "a calculated one from the Alexandria database"}, "values": {"sites": {"Ba1": {"Vzz_1e21_V_per_m2": -14.0, "asymmetry": 0.45, "isotope": "137Ba", "quadrupole_coupling_size_MHz": 80.1, "highest_NQR_line_MHz": 41.4}, "Ba2": {"Vzz_1e21_V_per_m2": -14.5, "asymmetry": 0.38, "isotope": "137Ba", "quadrupole_coupling_size_MHz": 82.7, "highest_NQR_line_MHz": 42.3}, "Ba3": {"Vzz_1e21_V_per_m2": 14.2, "asymmetry": 0.1, "isotope": "137Ba", "quadrupole_coupling_size_MHz": 81.0, "highest_NQR_line_MHz": 40.6}, "Bi": {"Vzz_1e21_V_per_m2": 22.9, "asymmetry": 0.3, "Vzz_axis": "at 65° to its shortest bond (to Ba)", "isotope": "209Bi", "quadrupole_coupling_size_MHz": 234, "highest_NQR_line_MHz": 38.7}, "Sb": {"Vzz_1e21_V_per_m2": -6.98, "asymmetry": 0.62, "isotope": "121Sb", "quadrupole_coupling_size_MHz": 91.7, "highest_NQR_line_MHz": 25.8}, "P": {"Vzz_1e21_V_per_m2": 1.86, "asymmetry": 0.46}}}, "ground_state": {"method": "r²SCAN+rVV10", "program": "dft", "energy_above_hull_meV_per_atom": 67, "magnetic_order": "none"}, "notes_on_the_results": {"notes": ["By Löwdin's projections, Bi's p orbital along the axis of Vzz holds 1.30 electrons, and the two across it 1.34 each on average. These counts move charge from anions to cations, so they compare only between sites with like neighbours, and to about 0.03 electron. In our tests an imbalance of under 0.2 electron followed the gradient poorly."]}, "run_times": {"this_property": ["r²SCAN+rVV10 single point with electric field gradients (20 atoms, 54 k-points, 800 eV cutoff): 70 s on 16 vCPUs (AMD EPYC).", "r²SCAN+rVV10 single point (20 atoms, 54 k-points): 34 s on 16 vCPUs (AMD EPYC).", "Together these used 28 vCPU-minutes."]}}